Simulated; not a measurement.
{"material": "amorphous SiO₂/largely crystalline HfO₂ with an oxide layer of 75% Y and 25% Nb", "family": "dipole layers between amorphous silica and largely crystalline hafnia", "design": {"dopant": "Nb", "codopant": "Y", "share": 75}, "added_cations_1e14_per_cm2": {"Nb": 1.81, "Y": 5.44}, "method": "Learned potentials made this structure. NEP89 quenched the two films, and PET-MAD relaxed them, and then, with every mass set to 25 u, melted the middle of the stack at 5000 K, held it at 3200 K for 4.5 ps, cooled it to 1400 K in 9 ps and then to 100 K, and relaxed it. r²SCAN at 500 eV (PAW, Γ point, dipole correction) then relaxed it for up to 12 steps, towards 0.12 eV/Å. Atoms tagged 0 stayed where the potentials put them, and those tagged 2 moved as one body. The undoped stacks' and crystalline oxides' values were calculated beforehand in the DFT code, with the same PAW files. A threshold shift is the vacuum step of a blank, which is the same stack with a layer of HfO₂, less this stack's.", "check_against_measurements": "This method missed its check: for six elements, differences between mean shifts were 0.32 V off, where 0.25 was allowed and predicting no change gives 0.44. That supports a large change's direction, and not its size. The other quantities are unchecked. No measured shift was compared for Nb. Measured with Y alone, in other stacks: −0.14 V for 0.1 nm of its oxide, and −0.22 V for 0.7 nm (Zheng et al., IEEE Transactions on Electron Devices, 2022).", "limits": "There is no silicon channel, gate metal or fixed charge, and the layer was put at the interface by hand. The potentials have no explicit long-range electrostatics. PET-MAD's energies favour large dipoles more than r²SCAN's do, so it probably exaggerates differences between layers. The slab's free faces can set its gap. The melt's height is fixed by an assumed volume for each oxide, which the added thickness mostly repeats.", "note": "This is one small glass. Its step scatters from glass to glass by 0.6 to 1.2 V, depending on the layer, so only the mean of many is a prediction. A state's shares are as the DFT code divides it among the atoms, and another division would give other shares.", "zero_of_the_shifts": "The blank only adds HfO₂ to HfO₂, which should shift nothing, yet its vacuum step lies 0.26 ± 0.05 V from that of the stack with no layer, for an unknown cause. So the zero of these shifts is unsure by about that much, and those from the blank were mostly more negative than the measured ones.", "threshold_shift_of_all_cells_V": {"mean": -0.374, "standard_error": 0.071, "cells": 128, "mean_from_the_stack_with_no_layer": -0.109}, "r2SCAN": {"vacuum_step_hafnia_less_silica_eV": -2.297, "slab_gap_eV": 2.568, "highest_filled_state_shares": {"O": 0.95, "Si": 0.04, "Hf": 0.0, "Y": 0.02, "Nb": 0.0}, "lowest_empty_state_shares": {"O": 0.36, "Si": 0.02, "Hf": 0.06, "Y": 0.01, "Nb": 0.55}, "threshold_shift_V": 1.331, "largest_force_left_eV_per_angstrom": 0.096, "dopants": {"Nb": {"effective_coordination_number": 4.12, "oxygen_bond_angstrom": 1.902, "share_of_its_oxygens_on_Si": 0.5, "share_of_its_oxygens_on_Hf": 0.25}, "Y": {"effective_coordination_number": 5.43, "oxygen_bond_angstrom": 2.269, "share_of_its_oxygens_on_Si": 0.54, "share_of_its_oxygens_on_Hf": 0.46}}, "Si_O_Si_bridges": 38, "oxygens_on_one_Si": 20, "O_O_bonds": 0}, "HSE06_on_that_structure": {"vacuum_step_hafnia_less_silica_eV": -2.458, "slab_gap_eV": 3.678}, "structure_from_the_learned_potentials": {"cell_angstrom": [10.5, 10.5, 29.0], "elements": "O Si Si Si O O O Si O O O O O O O Si O O Si Si O O Si O O Si O O Si O Si O Si O Si O O O Si O O O O O Si Si O O O Si O O O O Si O O Si O O O O O Si O Si O Si Si Si O O O O Hf O O O Hf Hf O Hf O Hf Hf O O Hf O O O O Hf O O O O Hf Hf O O O Hf O O Hf O O O O Hf O Hf Hf O O Hf Hf Hf O O O O O O O O O Hf O O Hf Hf Hf Hf O O O O Hf O O O O O Y O O Y Y O O Y O Nb O O O Y O O Nb O O O Y", "tags": "0001010110010101001110110111000101111000000100001001010101111010110001011212121111122222121211121222222211212221121212112122121111212212112221111111111111111111111111", "positions_angstrom": [[7.743, 0.365, 5.372], [9.655, 6.299, 7.991], [7.18, 1.645, 6.247], [6.655, 6.241, 12.529], [1.966, 5.513, 5.574], [2.553, 3.824, 9.476], [10.245, 7.582, 7.206], [2.118, 8.957, 10.054], [1.581, 10.252, 10.924], [6.762, 8.245, 5.178], [7.498, 1.3, 7.825], [9.595, 0.812, 10.957], [8.402, 5.485, 7.34], [3.216, 3.397, 16.808], [0.429, 5.288, 7.912], [1.32, 7.866, 14.507], [3.124, 0.401, 6.599], [3.268, 7.054, 7.336], [0.342, 7.558, 11.784], [2.82, 4.038, 11.142], [6.239, 5.03, 13.53], [9.973, 4.476, 5.621], [4.102, 6.837, 10.904], [5.321, 6.978, 11.962], [5.882, 6.712, 7.165], [8.974, 5.567, 10.663], [7.456, 5.582, 11.279], [7.355, 10.194, 9.929], [1.796, 0.036, 7.468], [5.55, 1.588, 6.048], [4.544, 6.226, 7.923], [1.008, 7.791, 10.324], [3.195, 3.532, 8.015], [9.117, 6.666, 9.453], [7.817, 1.848, 15.349], [7.926, 9.47, 19.318], [8.493, 5.395, 16.297], [1.057, 1.199, 8.363], [6.973, 10.341, 8.374], [4.412, 6.795, 5.038], [4.245, 4.676, 7.541], [9.366, 8.758, 5.186], [4.045, 2.17, 8.124], [3.029, 5.682, 11.319], [7.913, 9.271, 5.767], [8.308, 4.665, 5.943], [7.144, 5.593, 5.139], [2.264, 9.379, 8.514], [10.091, 8.992, 12.149], [2.872, 6.86, 5.759], [5.365, 10.351, 8.016], [4.758, 6.404, 9.488], [7.734, 9.245, 7.416], [3.473, 8.324, 10.683], [6.051, 6.814, 5.553], [1.418, 3.403, 11.611], [7.751, 3.126, 5.917], [7.893, 0.589, 11.22], [1.452, 7.435, 12.957], [3.743, 0.661, 16.361], [9.212, 2.18, 14.523], [1.903, 3.441, 7.003], [9.399, 4.135, 10.16], [0.908, 4.65, 6.48], [0.641, 0.869, 13.074], [3.953, 1.954, 17.272], [0.64, 10.018, 6.497], [0.274, 8.526, 6.006], [4.538, 0.976, 7.166], [0.227, 10.455, 11.799], [1.712, 7.989, 5.368], [7.712, 10.316, 12.623], [3.446, 7.839, 17.155], [2.098, 5.8, 22.14], [9.644, 2.153, 19.764], [10.071, 2.305, 21.934], [2.966, 5.663, 18.525], [2.099, 9.301, 22.143], [5.475, 2.488, 19.859], [2.229, 7.619, 18.683], [9.497, 0.509, 18.347], [10.0, 5.686, 19.841], [2.499, 8.9, 14.859], [3.565, 9.299, 23.541], [6.229, 0.556, 22.439], [7.344, 2.308, 22.141], [4.816, 5.806, 21.957], [6.229, 7.554, 22.439], [1.068, 1.125, 15.783], [4.86, 0.553, 23.913], [0.485, 3.832, 15.757], [7.675, 4.056, 23.958], [7.421, 0.521, 18.023], [6.254, 4.24, 20.35], [0.472, 2.623, 18.243], [7.342, 9.306, 22.144], [0.504, 8.764, 18.018], [3.564, 2.299, 23.541], [8.821, 2.304, 23.522], [10.114, 7.555, 23.888], [7.673, 0.557, 23.956], [10.07, 5.804, 21.934], [3.563, 5.8, 23.539], [4.816, 9.305, 21.958], [7.639, 1.872, 19.5], [2.179, 3.823, 18.786], [2.416, 7.549, 23.957], [8.902, 7.167, 19.038], [2.417, 4.05, 23.957], [4.86, 7.551, 23.914], [0.985, 0.55, 22.422], [3.608, 7.461, 20.133], [7.043, 7.77, 18.393], [0.984, 4.049, 22.419], [0.481, 0.487, 20.256], [2.416, 0.549, 23.962], [4.766, 5.765, 19.71], [8.821, 5.803, 23.521], [9.5, 3.946, 17.108], [0.896, 4.111, 20.34], [10.115, 4.051, 23.89], [5.749, 9.443, 18.036], [10.112, 0.554, 23.889], [4.86, 4.053, 23.915], [6.054, 7.587, 20.25], [4.817, 2.306, 21.958], [5.617, 0.51, 20.33], [5.49, 2.04, 17.826], [9.876, 9.224, 19.711], [8.99, 4.089, 19.181], [2.099, 2.298, 22.143], [4.642, 9.272, 19.845], [0.984, 7.551, 22.419], [8.82, 9.304, 23.521], [4.129, 9.161, 15.961], [7.343, 5.805, 22.142], [0.43, 5.533, 18.025], [2.313, 3.412, 14.136], [7.674, 7.554, 23.956], [6.229, 4.055, 22.44], [10.07, 9.304, 21.934], [8.113, 2.495, 16.854], [7.849, 7.959, 16.548], [3.9, 3.827, 19.832], [5.665, 8.358, 15.11], [7.946, 9.089, 14.342], [4.151, 3.329, 11.649], [2.858, 9.617, 19.034], [1.33, 0.466, 17.91], [9.867, 7.135, 16.665], [6.521, 2.314, 14.583], [9.902, 6.264, 11.832], [6.361, 6.217, 15.494], [10.302, 8.364, 14.908], [0.652, 2.205, 14.459], [7.665, 0.286, 15.904], [4.116, 5.458, 15.22], [1.432, 6.429, 15.389], [0.395, 2.65, 9.838], [5.867, 6.174, 17.993], [3.017, 1.813, 18.626], [2.509, 4.724, 15.409], [0.693, 7.509, 20.273], [7.228, 2.026, 11.236], [7.502, 7.149, 13.561], [6.002, 3.046, 12.606]]}, "structure_after_r2SCAN": {"cell_angstrom": [10.5, 10.5, 29.0], "elements": "O Si Si Si O O O Si O O O O O O O Si O O Si Si O O Si O O Si O O Si O Si O Si O Si O O O Si O O O O O Si Si O O O Si O O O O Si O O Si O O O O O Si O Si O Si Si Si O O O O Hf O O O Hf Hf O Hf O Hf Hf O O Hf O O O O Hf O O O O Hf Hf O O O Hf O O Hf O O O O Hf O Hf Hf O O Hf Hf Hf O O O O O O O O O Hf O O Hf Hf Hf Hf O O O O Hf O O O O O Y O O Y Y O O Y O Nb O O O Y O O Nb O O O Y", "tags": "0001010110010101001110110111000101111000000100001001010101111010110001011212121111122222121211121222222211212221121212112122121111212212112221111111111111111111111111", "positions_angstrom": [[7.743, 0.365, 5.372], [9.655, 6.299, 7.991], [7.18, 1.645, 6.247], [6.635, 6.192, 12.482], [1.966, 5.513, 5.574], [2.54, 3.814, 9.474], [10.245, 7.582, 7.206], [2.102, 8.915, 10.036], [1.561, 10.19, 10.927], [6.762, 8.245, 5.178], [7.498, 1.3, 7.825], [9.59, 0.762, 10.926], [8.402, 5.485, 7.34], [3.215, 3.336, 16.753], [0.429, 5.288, 7.912], [1.318, 7.808, 14.453], [3.124, 0.401, 6.599], [3.268, 7.054, 7.336], [0.318, 7.498, 11.734], [2.804, 4.004, 11.132], [6.228, 4.973, 13.478], [9.973, 4.476, 5.621], [4.078, 6.799, 10.902], [5.292, 6.941, 11.964], [5.882, 6.712, 7.165], [8.948, 5.534, 10.63], [7.428, 5.555, 11.225], [7.349, 10.17, 9.927], [1.796, 0.036, 7.468], [5.55, 1.588, 6.048], [4.544, 6.226, 7.923], [0.992, 7.738, 10.278], [3.195, 3.532, 8.015], [9.107, 6.659, 9.45], [7.822, 1.793, 15.303], [7.884, 9.397, 19.246], [8.487, 5.313, 16.2], [1.057, 1.199, 8.363], [6.973, 10.341, 8.374], [4.412, 6.795, 5.038], [4.245, 4.676, 7.541], [9.366, 8.758, 5.186], [4.045, 2.17, 8.124], [3.012, 5.641, 11.327], [7.913, 9.271, 5.767], [8.308, 4.665, 5.943], [7.144, 5.593, 5.139], [2.264, 9.379, 8.514], [10.052, 8.924, 12.103], [2.872, 6.86, 5.759], [5.365, 10.351, 8.016], [4.744, 6.376, 9.493], [7.734, 9.245, 7.416], [3.446, 8.284, 10.688], [6.051, 6.814, 5.553], [1.405, 3.358, 11.612], [7.751, 3.126, 5.917], [7.899, 0.565, 11.2], [1.43, 7.372, 12.904], [3.713, 0.585, 16.305], [9.229, 2.185, 14.533], [1.903, 3.441, 7.003], [9.377, 4.104, 10.128], [0.908, 4.65, 6.48], [0.596, 0.794, 13.061], [3.914, 1.884, 17.204], [0.64, 10.018, 6.497], [0.274, 8.526, 6.006], [4.538, 0.976, 7.166], [0.197, 10.39, 11.777], [1.712, 7.989, 5.368], [7.728, 10.302, 12.608], [3.411, 7.826, 17.116], [1.995, 5.724, 22.067], [9.594, 2.082, 19.68], [9.968, 2.229, 21.86], [2.923, 5.586, 18.427], [1.996, 9.224, 22.07], [5.432, 2.411, 19.786], [2.18, 7.537, 18.612], [9.459, 0.435, 18.278], [9.933, 5.608, 19.757], [2.509, 8.837, 14.774], [3.461, 9.223, 23.467], [6.126, 0.48, 22.366], [7.241, 2.231, 22.068], [4.713, 5.729, 21.883], [6.126, 7.478, 22.366], [1.075, 1.109, 15.719], [4.756, 0.477, 23.84], [0.526, 3.807, 15.703], [7.572, 3.98, 23.884], [7.395, 0.451, 17.945], [6.193, 4.172, 20.276], [0.436, 2.539, 18.17], [7.238, 9.23, 22.071], [0.455, 8.686, 17.951], [3.461, 2.223, 23.468], [8.718, 2.228, 23.448], [10.01, 7.478, 23.815], [7.57, 0.481, 23.883], [9.967, 5.727, 21.86], [3.46, 5.723, 23.465], [4.713, 9.229, 21.884], [7.589, 1.79, 19.44], [2.136, 3.747, 18.718], [2.313, 7.473, 23.884], [8.838, 7.086, 18.97], [2.313, 3.973, 23.883], [4.757, 7.475, 23.841], [0.882, 0.473, 22.348], [3.554, 7.378, 20.051], [6.996, 7.708, 18.312], [0.881, 3.973, 22.346], [0.413, 0.408, 20.196], [2.313, 0.473, 23.888], [4.719, 5.693, 19.618], [8.718, 5.727, 23.448], [9.489, 3.866, 17.007], [0.833, 4.036, 20.265], [10.012, 3.975, 23.816], [5.707, 9.378, 17.955], [10.009, 0.478, 23.816], [4.757, 3.977, 23.842], [5.992, 7.518, 20.173], [4.714, 2.23, 21.885], [5.551, 0.434, 20.262], [5.449, 1.972, 17.766], [9.826, 9.15, 19.639], [8.952, 4.008, 19.08], [1.996, 2.222, 22.07], [4.581, 9.199, 19.765], [0.881, 7.474, 22.346], [8.717, 9.228, 23.448], [4.127, 9.101, 15.889], [7.24, 5.729, 22.069], [0.376, 5.472, 17.958], [2.364, 3.344, 14.111], [7.571, 7.478, 23.882], [6.126, 3.979, 22.366], [9.966, 9.228, 21.86], [8.074, 2.423, 16.823], [7.828, 7.887, 16.49], [3.848, 3.756, 19.759], [5.664, 8.297, 15.066], [7.972, 9.023, 14.282], [4.13, 3.275, 11.617], [2.792, 9.552, 19.0], [1.293, 0.38, 17.833], [9.844, 7.061, 16.592], [6.529, 2.255, 14.534], [9.882, 6.203, 11.809], [6.361, 6.155, 15.423], [10.308, 8.319, 14.862], [0.681, 2.181, 14.384], [7.674, 0.226, 15.838], [4.123, 5.42, 15.187], [1.432, 6.393, 15.354], [0.384, 2.634, 9.819], [5.829, 6.104, 17.924], [2.973, 1.741, 18.554], [2.525, 4.677, 15.368], [0.626, 7.428, 20.207], [7.254, 2.01, 11.215], [7.494, 7.093, 13.509], [5.978, 2.988, 12.561]]}, "run_times": ["melt and quench of 2 cells with the learned potential PET-MAD, 64 runs (166 atoms): 2,129 to 5,341 s each on 4 vCPUs (AMD EPYC, Intel Xeon).", "r²SCAN relaxation, 128 runs (166 atoms): 112 to 781 s each on 16 vCPUs (AMD EPYC, Intel Xeon).", "HSE06 single point, 4 runs (166 atoms): 390 to 720 s each on 16 vCPUs (AMD EPYC, Intel Xeon)."]}